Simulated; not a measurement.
{"formula": "MnSiO3", "space_group": "P-1", "property": "lattice thermal conductivity", "of": {"temperature_K": 600}, "method": {"name": "the phonons' Boltzmann equation with three-phonon, four-phonon and isotope scattering but none by spins, and wave-like tunnelling between branches, on forces from r²SCAN+U", "program": "The DFT code, phono3py 4.13 and FourPhonon 1.3, with our own scripts for the force constants", "known_error": "In our test of r²SCAN near 300 K on 7 crystals with such strongly damped phonons, it was typically a factor of 1.4 from the measured value, and mostly too low. None of those was a metal or a magnet, or held hydrogen."}, "notes": ["The conductivity is a mean over directions, for the perfect lattice as it is at 0 K, whether or not that survives to this temperature.", "The force constants were fitted to the forces in 142 randomly displaced supercells, with Born charges found by perturbation theory with PBEsol+U, on the crystal as relaxed in that, with a U of 3.9 eV on Mn.", "The strongest bonds set the cubic forces' share, which says little of a loosely held atom.", "The carriers' medians are weighted by the heat that each mode carries, and that of the free path needn't be the product of the other two. These medians follow whichever modes still carry the heat, so more scattering can raise them.", "Branches are counted from the lowest at each wavevector.", "The phonons' mesh has 75 wavevectors, and a listed mode's share of the heat is that of all its equivalent wavevectors together. The modes nearest Γ also stand for the longer waves that the mesh misses, so their shares, and those of the lowest frequencies, depend on the mesh. The four-phonon rates are sampled at random, so the lifetime and share of a mode that is scattered mostly that way can be far off.", "Tunnelling between branches is in the conductivity, and is left out of the shares of the heat and of the medians.", "The grains' walls are taken to scatter every phonon. The values by axis within one grain have the bulk crystal's tunnelling.", "An element's sites are numbered in the order in which the structure lists them.", "The heat capacity and the diffusivity too are the vibrations' alone.", "Wavevectors q are in the reciprocal axes of the conventional cell.", "The remaining notes are on the crystal's structure and ground state.", "In our tests on oxides of divalent Mn or Ni, the gap in r²SCAN with a U was mostly too narrow, by up to 1.8 eV.", "r²SCAN+U can choose the wrong magnetic order, or give one to a crystal that really has none."], "caution": "Some of these results are doubtful; see the notes after them.", "structure": {"cell": {"a": 6.706, "b": 7.642, "c": 11.86, "alpha": 105.6, "beta": 92.3, "gamma": 94.4}, "sites": [["Mn", "2i", 0.0285, 0.1229, 0.1467], ["Mn", "2i", 0.1296, 0.316, 0.4455], ["Mn", "2i", 0.1851, 0.5089, 0.7292], ["Mn", "2i", 0.2004, 0.6986, 0.0278], ["Mn", "2i", 0.3464, 0.9657, 0.2925], ["Si", "2i", 0.1507, 0.076, 0.6538], ["Si", "2i", 0.2456, 0.2545, 0.9091], ["Si", "2i", 0.2989, 0.5486, 0.2662], ["Si", "2i", 0.3628, 0.7404, 0.5335], ["Si", "2i", 0.4967, 0.2237, 0.1226], ["O", "2i", 0.0426, 0.0441, 0.3187], ["O", "2i", 0.0587, 0.1544, 0.9587], ["O", "2i", 0.1063, 0.2515, 0.6107], ["O", "2i", 0.11, 0.4053, 0.2689], ["O", "2i", 0.1858, 0.4511, 0.9032], ["O", "2i", 0.1954, 0.5995, 0.5658], ["O", "2i", 0.2603, 0.6961, 0.1951], ["O", "2i", 0.2664, 0.7982, 0.8704], ["O", "2i", 0.2824, 0.9449, 0.5589], ["O", "2i", 0.2984, 0.1398, 0.7765], ["O", "2i", 0.339, 0.0696, 0.1435], ["O", "2i", 0.3897, 0.6762, 0.3932], ["O", "2i", 0.4196, 0.23, 0.3997], ["O", "2i", 0.4481, 0.2587, 0.9927], ["O", "2i", 0.484, 0.4265, 0.2161]], "relaxed_in": "r²SCAN+U (U = 1.7 eV on Mn)", "starting_structure": "a measured one from the Crystallography Open Database"}, "values": {"conductivity_W_per_m_K": 1.6, "conductivity_by_axis_W_per_m_K": {"a": 1.4, "b": 1.5, "c": 1.7}, "principal_conductivities_W_per_m_K": [1.3, 1.4, 2.1], "isotopically_pure_conductivity_W_per_m_K": 1.6, "conductivity_in_100_nm_grains_W_per_m_K": 1.5, "conductivity_by_axis_within_one_100_nm_grain_W_per_m_K": {"a": 1.3, "b": 1.4, "c": 1.7}, "frequency_below_which_heat_is_carried_in_100_nm_grains_cm-1": {"50%": 64, "90%": 508}, "percent_of_heat_by_the_lowest_three_branches_in_100_nm_grains": 55, "lattice_thermal_diffusivity_mm2_per_s": 0.51, "isochoric_heat_capacity_MJ_per_m3_K": 3.13, "heat_carriers": {"median_free_path_nm": 4.5, "median_speed_km_per_s": 2.6, "median_lifetime_ps": 1.5, "percent_of_heat_capacity_that_carries_half_the_heat": 0.52}, "frequency_below_which_heat_is_carried_cm-1": {"50%": 58, "90%": 478}, "percent_of_heat_by_frequency_cm-1": {"0 to 100": 70, "100 to 200": 12, "200 to 300": 4, "300 to 400": 2, "400 to 500": 3, "500 to 600": 2, "600 to 700": 1, "700 to 800": 2, "800 to 900": 1, "over 900": 4}, "percent_of_heat_by_branch": {"1": 26, "2": 25, "3": 9, "4": 4, "5": 3, "6": 1, "7 to 150": 33}, "modes_that_carry_the_most_heat": [{"branch": 1, "at": "q = (0, 1/5, 0)", "equivalent_wavevectors": 2, "frequency_cm-1": 29, "speed_km_per_s": 3.4, "lifetime_ps": 14, "percent_of_heat": 8.3}, {"branch": 1, "at": "q = (1/5, 0, 0)", "equivalent_wavevectors": 2, "frequency_cm-1": 31, "speed_km_per_s": 3.2, "lifetime_ps": 9.3, "percent_of_heat": 6.1}, {"branch": 2, "at": "q = (0, 1/5, 0)", "equivalent_wavevectors": 2, "frequency_cm-1": 34, "speed_km_per_s": 3.3, "lifetime_ps": 7.3, "percent_of_heat": 4.2}, {"branch": 2, "at": "q = (1/5, 0, 0)", "equivalent_wavevectors": 2, "frequency_cm-1": 32, "speed_km_per_s": 3.1, "lifetime_ps": 6.2, "percent_of_heat": 3.7}, {"branch": 2, "at": "q = (0, 1/5, −1/3)", "equivalent_wavevectors": 2, "frequency_cm-1": 41, "speed_km_per_s": 3.3, "lifetime_ps": 5.7, "percent_of_heat": 3.6}, {"branch": 2, "at": "q = (0, 0, 1/3)", "equivalent_wavevectors": 2, "frequency_cm-1": 35, "speed_km_per_s": 3.0, "lifetime_ps": 4.3, "percent_of_heat": 2.4}, {"branch": 3, "at": "q = (1/5, 0, 0)", "equivalent_wavevectors": 2, "frequency_cm-1": 64, "speed_km_per_s": 4.8, "lifetime_ps": 1.5, "percent_of_heat": 2.2}, {"branch": 3, "at": "q = (0, 1/5, 0)", "equivalent_wavevectors": 2, "frequency_cm-1": 55, "speed_km_per_s": 4.2, "lifetime_ps": 2.2, "percent_of_heat": 2.1}], "heat_capacity_weighted_anharmonic_linewidth_percent_of_frequency": 6.1, "cubic_forces_at_classical_thermal_displacements_percent_of_harmonic": 20, "four_phonon_percent_of_heat_carrying_phonons_scattering": 21, "tunnelling_percent_of_conductivity": 62}, "ground_state": {"method": "r²SCAN+U", "program": "dft", "energy_above_hull_meV_per_atom": 0, "magnetic_order": "ferrimagnetic", "kind_of_order_is_decided_in_this_method": false}, "notes_on_the_results": {"notes": ["The direction of the lowest principal value lies 28° from b.", "The forces are those of the ferrimagnetic state that was calculated, at 0 K. Its spins then have less symmetry than the crystal, so the fit averages the force constants over their domains, and misses the harmonic forces by 0.4%. Heat that the spins carry is left out, and so is their scattering of phonons. That scattering would lower the lattice's part, above all where the spins are disordered. In our test at 300 K, MnF₂, MnO and MnTe, and NiO and Fe₂O₃ with a U, came out at 0.7 to 1.4 times their measured conductivities, but Cr₂O₃ at 3.4 times.", "The conductivity would be 12% higher without four-phonon scattering, and unchanged in the relaxation-time approximation.", "Our own correction for the longest sound waves, which phono3py's mesh samples poorly, gives 8% of the conductivity.", "Tunnelling isn't calculated again for the mean values without four-phonon scattering, with one isotope of each element and in grains, but is held at 0.98 W/(m K).", "By the fitted force constants, the lowest optical mode at Γ is 62 cm⁻¹, with 64% of its kinetic energy on Mn (29% on Mn4 and 22% on Mn5), 25% on O and 10% on Si; and the lowest mode of the waves that double the cell, at q = (0, 0, 1/2), is 39 cm⁻¹, with 53% of its kinetic energy on Mn (19% on Mn5 and 16% on Mn2), 32% on O and 14% on Si. Under 40 cm⁻¹ the fit can be off by tens of cm⁻¹, and can hide a weak instability.", "At 600 K its phonons are strongly damped. Heat then also shifts their frequencies, which is left out, and can change the value by a third or more.", "A separate calculation of its harmonic spectrum, by frozen waves, found no imaginary mode at its own wavevectors.", "The remaining notes are on the crystal's structure and ground state.", "The magnetic order is undecided, since the lowest states are too close to rank with confidence.", "The gap depends on the order: in r²SCAN+U and on the same k-points, another state, with opposed spins and no net moment, has a gap that is 0.08 eV wider."]}, "run_times": {"this_property": ["Drawing of randomly displaced supercells: 10 s on 4 vCPUs (AMD EPYC).", "r²SCAN+U single point, 39 runs (spin-polarised): from 23 s (250 atoms, 1 k-point) to 4.6 min (250 atoms, 6 k-points) on 16 vCPUs, summing to 52 min.", "r²SCAN+U single point, 77 runs (spin-polarised): from 46 s (150 atoms, 2 k-points) to 7.4 min (200 atoms, 2 k-points) on 4 vCPUs, summing to 3.0 h.", "r²SCAN+U single point, 30 runs (spin-polarised): from 4 s (150 atoms, 2 k-points) to 8 s (250 atoms, 6 k-points) on one H100 GPU, summing to 2.2 min.", "PBEsol+U single point (50 atoms, 18 k-points, spin-polarised): 1.9 min on 4 vCPUs (Intel Xeon Platinum 8488C).", "PBEsol+U single point (50 atoms, 84 k-points, spin-polarised): 5 s on one H100 GPU.", "PBEsol+U relaxation (50 atoms, 18 k-points, spin-polarised, 6 steps): 5 s on one H100 GPU.", "PBEsol+U single point with band energies, 3 runs (50 atoms, 84 k-points, spin-polarised): from 89 s (bands at 15 k-points) to 2.7 min (bands at 96 k-points) on 16 vCPUs, summing to 6.4 min.", "PBEsol+U DFPT permittivity and Born charges with their ground state (50 atoms, 32 k-points, spin-polarised): 17 min on 16 vCPUs (AMD EPYC).", "phono3py and FourPhonon, phonon Boltzmann transport with three-phonon scattering and randomly sampled four-phonon processes, after a fit of force constants to given forces (50 atoms, 75 three-phonon q-points): 2.3 h on 16 vCPUs (AMD EPYC).", "Together these used 69 vCPU-hours and 2.4 min of an H100."]}}